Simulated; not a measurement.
{"formula": "Cu3NbTe2Se2", "space_group": "Cmm2", "property": "infrared spectrum", "method": {"name": "r²SCAN+rVV10, from the harmonic vibrations at Γ and the Born charges, with the response to a field in r²SCAN", "program": "dft", "known_error": "In our tests of r²SCAN on 200 measured infrared and Raman lines of 41 crystals, half of the frequencies were within 1.6% and nine in ten within 7%, soft ones worst, but no intensity was compared with a measurement."}, "notes": ["By symmetry, the optical modes are 3A2, seen in Raman spectra alone; and 6A1 + 6B1 + 6B2, seen in both Raman and infrared spectra.", "Only a few kinds of bond are examined in naming a mode's motion, so it may also stretch others.", "The lines are at their harmonic, transverse frequencies. Stability away from Γ wasn't calculated. Intensities are areas, averaged over directions and for a mole of the formula as it's written. A relative one has the largest as 100, and is null where symmetry forbids the line. Brackets give the direction of the field that is absorbed. Only the main shares of the kinetic energy are given.", "The values leave out spin–orbit coupling.", "The remaining notes are on the crystal's structure and ground state.", "r²SCAN+rVV10 puts Cu's and Ag's filled d levels too high, so such a compound's gap is typically 0.6 to 1.1 eV too narrow, and can close."], "caution": "Some of these results are doubtful; see the notes after them.", "structure": {"cell": {"a": 8.076, "b": 8.251, "c": 5.742}, "sites": [["Cu", "2a", 0, 0, 0], ["Cu", "4c", 0.25, 0.25, 0.4865], ["Nb", "2a", 0, 0, 0.4936], ["Te", "4d", 0.2685, 0, 0.7588], ["Se", "4e", 0, 0.2421, 0.2472]], "relaxed_in": "r²SCAN+rVV10", "starting_structure": "a calculated one from the Materials Project"}, "values": {"infrared_active_lines": 18, "strongest_line_cm-1": 309, "its_intensity_km_per_mol": 64.8, "total_intensity_km_per_mol": 187, "highest_polar_longitudinal_frequency_cm-1": 312, "lines": [{"frequency_cm-1": 67, "symmetry": "B1 (∥ a)", "relative_intensity": 0, "raman_active": true, "kinetic_energy": "Te 50%, Cu 40%"}, {"frequency_cm-1": 70, "symmetry": "A2", "relative_intensity": null, "raman_active": true, "kinetic_energy": "Cu 45%, Te 39%, Se 16%"}, {"frequency_cm-1": 73, "symmetry": "B2 (∥ b)", "relative_intensity": 0, "raman_active": true, "kinetic_energy": "Cu 54%, Se 29%, Te 16%"}, {"frequency_cm-1": 118, "symmetry": "B1 (∥ a)", "relative_intensity": 7, "raman_active": true, "kinetic_energy": "Te 51%, Se 21%, Cu 20%"}, {"frequency_cm-1": 121, "symmetry": "B2 (∥ b)", "relative_intensity": 12, "raman_active": true, "kinetic_energy": "Se 46%, Nb 28%, Te 20%"}, {"frequency_cm-1": 121, "symmetry": "A1 (∥ c)", "relative_intensity": 9, "raman_active": true, "kinetic_energy": "Te 60%, Se 18%"}, {"frequency_cm-1": 140, "symmetry": "B2 (∥ b)", "relative_intensity": 2, "raman_active": true, "kinetic_energy": "Cu 92%", "motion": "stretches Cu–Se"}, {"frequency_cm-1": 143, "symmetry": "A1 (∥ c)", "relative_intensity": 0, "raman_active": true, "kinetic_energy": "Cu 88%"}, {"frequency_cm-1": 143, "symmetry": "B1 (∥ a)", "relative_intensity": 0, "raman_active": true, "kinetic_energy": "Cu 85%"}, {"frequency_cm-1": 148, "symmetry": "A2", "relative_intensity": null, "raman_active": true, "kinetic_energy": "Te 59%, Se 22%, Cu 19%"}, {"frequency_cm-1": 153, "symmetry": "A1 (∥ c)", "relative_intensity": 0, "raman_active": true, "kinetic_energy": "Te 46%, Se 41%"}, {"frequency_cm-1": 167, "symmetry": "B2 (∥ b)", "relative_intensity": 0, "raman_active": true, "kinetic_energy": "Cu 62%, Te 25%"}, {"frequency_cm-1": 173, "symmetry": "B1 (∥ a)", "relative_intensity": 0, "raman_active": true, "kinetic_energy": "Cu 63%, Te 29%"}, {"frequency_cm-1": 175, "symmetry": "A2", "relative_intensity": null, "raman_active": true, "kinetic_energy": "Se 62%, Cu 36%", "motion": "stretches Cu–Se"}, {"frequency_cm-1": 179, "symmetry": "B2 (∥ b)", "relative_intensity": 4, "raman_active": true, "kinetic_energy": "Cu 53%, Se 45%", "motion": "stretches Cu–Se"}, {"frequency_cm-1": 185, "symmetry": "A1 (∥ c)", "relative_intensity": 4, "raman_active": true, "kinetic_energy": "Cu 56%, Se 40%", "motion": "stretches Cu–Se"}, {"frequency_cm-1": 189, "symmetry": "B1 (∥ a)", "relative_intensity": 3, "raman_active": true, "kinetic_energy": "Cu 58%, Se 39%", "motion": "stretches Cu–Se"}, {"frequency_cm-1": 207, "symmetry": "A1 (∥ c)", "relative_intensity": 0, "raman_active": true, "kinetic_energy": "Te 47%, Se 43%"}, {"frequency_cm-1": 272, "symmetry": "B1 (∥ a)", "relative_intensity": 58, "raman_active": true, "kinetic_energy": "Nb 65%, Te 27%"}, {"frequency_cm-1": 297, "symmetry": "A1 (∥ c)", "relative_intensity": 87, "raman_active": true, "kinetic_energy": "Nb 54%, Se 35%", "motion": "stretches Nb–Se"}, {"frequency_cm-1": 309, "symmetry": "B2 (∥ b)", "relative_intensity": 100, "raman_active": true, "kinetic_energy": "Nb 54%, Se 41%", "motion": "stretches Nb–Se"}]}, "ground_state": {"method": "r²SCAN+rVV10", "program": "dft", "energy_above_hull_meV_per_atom": 2, "magnetic_order": "none"}, "notes_on_the_results": {"notes": ["The second strongest line, at 297 cm⁻¹, is 87% as strong as the strongest, so a small error could make them change places.", "The Born charges, as means over directions and each element's atoms, are 0.25 for Cu, 1.39 for Nb, −0.35 for Te and −0.72 for Se. A line's dipole needn't follow from the mean Born charges, since their principal values run from −1.42 to 0.20 for Te and from −1.84 to −0.13 for Se."]}, "run_times": {"this_property": ["r²SCAN+rVV10 finite-difference Γ-point phonons with their ground state (8 atoms, 96 k-points): 61 s on 16 vCPUs (AMD EPYC).", "r²SCAN DFPT permittivity and Born charges with their ground state (8 atoms, 96 k-points, further k-points of its own for the field's response): 31 s on 16 vCPUs (AMD EPYC).", "Together these used 25 vCPU-minutes."]}}